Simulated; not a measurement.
{"formula": "SrGaPO", "space_group": "P6_3mc", "property": "Seebeck coefficient against doping and temperature", "of": {"carriers": "holes"}, "method": {"name": "Boltzmann equation at a constant relaxation time, on HSE06's bands with spin–orbit coupling, as our own script fitted them to its levels and r²SCAN's", "program": "The DFT code and BoltzTraP2 26.3.1", "known_error": "In our only tests with gaps over 1 eV in r²SCAN, on three oxides and TiCoSb, whose gaps reach 2.2 eV, it fell short of all 14 measured coefficients, typically by a third. Our checks add no k-points between the lines that a note describes, so a value can occasionally be off by several times what they show, above all where many bands cross near an edge, as in a supercell."}, "notes": ["Each mass is that of one parabolic band with as many holes and the same conductivity or Seebeck coefficient.", "While one sign of carrier conducts, the coefficient depends on how the relaxation time changes with energy, and not on its length. The second set of values has scattering in proportion to the density of states, which in doped crystals missed measurements by more, nearly always falling short, and sometimes had the wrong sign.", "Doping only moves the Fermi level in the static crystal's bands, which is crude at 10²¹ per cm³. Phonon drag and polarons are left out, and whether the crystal can be so doped or so heated isn't calculated.", "The remaining notes are on the crystal's structure and ground state.", "The gap in r²SCAN is typically 20 to 30% too narrow, by our tests."], "caution": "Some of these results are doubtful; see the notes after them.", "values": {"net_doping_per_cm3": [1e+18, 1e+19, 1e+20, 1e+21], "seebeck_coefficient_microvolt_per_K": {"300 K": [478, 292, 150, 42], "600 K": [617, 420, 236, 79], "900 K": [676, 478, 285, 108]}, "seebeck_coefficient_with_scattering_by_density_of_states_microvolt_per_K": {"300 K": [372, 186, 79, 29], "600 K": [516, 322, 161, 60], "900 K": [599, 403, 221, 84]}, "seebeck_coefficient_by_axis_microvolt_per_K": {"a": {"300 K": [478, 292, 152, 43], "600 K": [619, 423, 239, 80], "900 K": [679, 481, 287, 109]}, "c": {"300 K": [480, 288, 119, null], "600 K": [570, 372, 182, null], "900 K": [613, 415, 220, null]}}, "conductivity_over_relaxation_time_1e18_per_ohm_m_s": {"300 K": [0.045, 0.43, 4.0, 41], "600 K": [0.041, 0.41, 4.0, 40], "900 K": [0.04, 0.4, 4.0, 39]}, "conductivity_over_relaxation_time_by_axis_1e18_per_ohm_m_s": {"a": {"300 K": [0.063, 0.61, 5.6, 60], "600 K": [0.058, 0.58, 5.7, 59], "900 K": [0.058, 0.58, 5.8, 58]}, "c": {"300 K": [0.0088, 0.086, 0.76, null], "600 K": [0.0066, 0.065, 0.58, null], "900 K": [0.005, 0.049, 0.46, null]}}, "fermi_level_below_the_valence_band_top_eV": {"300 K": [-0.07, -0.01, 0.08, 0.28], "600 K": [-0.22, -0.1, 0.04, 0.28], "900 K": [-0.39, -0.21, -0.02, 0.26]}, "conductivity_mass_in_electron_masses": {"300 K": [0.63, 0.65, 0.71, 0.68], "600 K": [0.69, 0.69, 0.7, 0.7], "900 K": [0.7, 0.7, 0.7, 0.71]}, "seebeck_mass_in_electron_masses": {"300 K": [0.89, 0.95, 1.3, 1.4], "600 K": [1.3, 1.3, 1.4, 1.4], "900 K": [1.4, 1.4, 1.4, 1.3]}, "highest_power_factor_over_relaxation_time_1e10_W_per_m_K2_s": {"300 K": 11, "600 K": 31, "900 K": 50}, "doping_at_that_power_factor_per_cm3": {"300 K": 4e+20, "600 K": 4e+20, "900 K": 5e+20}, "seebeck_coefficient_at_that_power_factor_microvolt_per_K": {"300 K": 87, "600 K": 133, "900 K": 152}, "with_a_coefficient_of_at_least_100_microvolt_per_K": {"highest_power_factor_over_relaxation_time_1e10_W_per_m_K2_s": {"300 K": 11}, "doping_at_that_power_factor_per_cm3": {"300 K": 3e+20}, "seebeck_coefficient_at_that_power_factor_microvolt_per_K": {"300 K": 101}}, "gap_of_these_bands_eV": 2.79}, "structure": {"cell": {"a": 3.932, "c": 11.705}, "sites": [["Sr", "2b", "1/3", "2/3", 0], ["Ga", "2a", 0, 0, 0.2289], ["P", "2b", "1/3", "2/3", 0.2979], ["O", "2a", 0, 0, 0.0703]], "relaxed_in": "r²SCAN", "starting_structure": "a guess, made by putting other elements into another crystal's structure, and relaxing or resizing it with learned potentials"}, "ground_state": {"method": "r²SCAN", "program": "dft", "energy_above_hull_meV_per_atom": 0, "magnetic_order": "none"}, "notes_on_the_results": {"notes": ["The bands are r²SCAN's, corrected by a fit to HSE06's own levels at 42 k-points. Near the edges the fit misses a point that is left out of it by about 2 meV, on average.", "The bands have a gap of 2.79 eV, against a gap of 2.35 eV in r²SCAN with spin–orbit coupling.", "Within 0.3 eV of their top, the valence bands have maxima at Γ (one valley), at Γ (one valley, 0.06 eV lower), at A (one valley, in one spin–orbit branch, 0.08 eV lower) and at A (one valley, in one spin–orbit branch, 0.14 eV lower). Valleys with a barrier of under 15 meV between them count as one. Where the coupling parts the spins, a valley that is named for a point may lie beside it. Where two bands cross, the interpolation can make the crossing look like a valley.", "The sums count the calculated bands' states within 1.2 eV of the band edges, with BoltzTraP2's limit on the Fermi function's argument (fd._FD_XMAX) set to 60. For the second set, our script finds the mean squared velocity at each energy in bins of 0.005 meV, on up to eight randomly shifted k-meshes.", "BoltzTraP2 interpolated the bands from 252 k-points that symmetry leaves distinct, and misses further points near the edges by about 2 meV. The crystal's lattice planes lie up to 11.7 Å apart, so each k-point near a band edge was put on a line of 16 across the zone, at right angles to those planes. As a check, the sums were repeated with lines of half as many, and with a Fourier series that is smoother from one line to the next, each time with other random shifts. That changes the given tables of Seebeck coefficients and conductivities by 5% or less, with a coefficient's size taken as at least 86 μV/K and at most 500. Any that it changes by over 5%, or doesn't give, is null, as is an axis's coefficient wherever its conductivity is. So is any mass or power factor that rests on one, or itself changes by over 10%, or whose best doping isn't settled.", "The values without an axis are for grains of all orientations side by side. It can conduct under 5% as well along c as it does at best, so the coefficient there is of little use.", "The highest power factor is sought among the dopings of 10¹⁷ to 10²¹ per cm³ that give the coefficient the carriers' own sign, and leave the Fermi level within 0.5 eV of the gap. At 300 K its coefficient is under 100 μV/K in size, so the carriers' own conduction of heat would leave a poor thermoelectric."]}, "run_times": {"this_property": ["r²SCAN+SOC single point with band energies, 3 runs (8 atoms, 72 k-points): from 11 s (bands at 42 k-points) to 17 s (bands at 82 k-points) on 16 vCPUs (AMD EPYC), summing to 44 s.", "r²SCAN+SOC single point with band energies, 3 runs (8 atoms, 72 k-points): from 15 s (bands at 2 k-points) to 19 s (bands at 10 k-points) on 4 vCPUs (AMD EPYC), summing to 50 s.", "Gaussian-process model of a hybrid's correction to the bands, 3 runs: 1 to 2 s each on 4 vCPUs (AMD EPYC), summing to 4 s.", "HSE06+SOC single point with band energies, 2 runs (8 atoms, 50 k-points, light settings): 90 s (bands at 14 k-points) and 2.3 min (bands at 18 k-points) on 16 vCPUs (AMD EPYC).", "r²SCAN+SOC single point with band energies (8 atoms, 72 k-points, bands at 82 k-points): 22 s on 16 vCPUs (Intel Xeon).", "BoltzTraP2, band interpolation and Boltzmann transport, 3 runs (8 atoms, 16 bands): from 43 s (252 irreducible k-points) to 46 s (200 irreducible k-points) on 4 vCPUs (Intel Xeon), summing to 2.2 min.", "BoltzTraP2, band interpolation and search for valleys (8 atoms, 16 bands, 176 irreducible k-points): 5 s on 4 vCPUs (Intel Xeon).", "Together these used 91 vCPU-minutes."]}}